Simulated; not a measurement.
{"formula": "Hf5Au3", "space_group": "P4/mmm", "property": "magnetic moments under pressure", "method": {"name": "r²SCAN, from cells of slightly less and more volume with the shape and atoms relaxed, at 0 K", "program": "dft", "known_error": "In our tests of r²SCAN on three strongly magnetic metals, the net moment's fall with pressure was within 12% of the measured one in two of them, but three times too small in YFe₂, and in 29 crystals whose d ln m/d ln V was 1 or more, another meta-GGA found no magnetic order in half, and typically differed by a factor of two in the rest."}, "notes": ["The values leave out spin–orbit coupling."], "caution": "The crystal's structure or ground state is in some doubt; see the notes after the results.", "structure": {"cell": {"a": 3.23, "c": 15.382}, "sites": [["Hf", "1a", 0, 0, 0], ["Hf", "2g", 0, 0, 0.2439], ["Hf", "2h", 0.5, 0.5, 0.3771], ["Au", "1b", 0, 0, 0.5], ["Au", "2h", 0.5, 0.5, 0.1248]], "relaxed_in": "r²SCAN", "starting_structure": "a calculated one from the Alexandria database"}, "values": {"log_moment_slope_with_log_volume": 0.71, "hydrostatic_bulk_modulus_GPa": 145}, "ground_state": {"method": "r²SCAN", "program": "dft", "energy_above_hull_meV_per_atom": 47, "magnetic_order": "antiferromagnetic", "kind_of_order_is_decided_in_this_method": false}, "notes_on_the_results": {"notes": ["With 2% less and more volume (steps of 0.02 in ln V), and the shape and atoms relaxed, in the same magnetic order, the pressure changes by +3.02 and −2.78 GPa, which is a bulk modulus of 145 GPa. Each 1% of volume changes a by 0.35% and c by 0.30%.", "The integral of the spin density's size, which is 0.11 μB per atom, changes by −1.37% when squeezed and by +1.46% when stretched, so d ln m/d ln V is 0.71.", "The remaining notes are on the crystal's structure and ground state.", "The magnetic order is undecided, since the lowest states are too close to rank with confidence. DFT often gives a metal weak moments that the real one lacks, so this one's may not be real.", "The moments vanish in a run with spin–orbit coupling, so the magnetic order that is given may exist only without it."]}, "run_times": {"this_property": ["r²SCAN relaxation in a fixed cell, 7 runs (16 atoms, 288 k-points, spin-polarised): from 53 s (2 steps) to 98 s (3 steps) on 16 vCPUs, summing to 8.8 min."]}}